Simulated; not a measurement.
{"formula": "Cu2B2Se3S", "space_group": "C2", "property": "Seebeck coefficient against doping and temperature", "of": {"carriers": "holes"}, "method": {"name": "Boltzmann equation at a constant relaxation time, on r²SCAN's bands with spin–orbit coupling", "program": "The DFT code and BoltzTraP2 26.3.1", "known_error": "In our only tests with gaps over 1 eV in r²SCAN, on three oxides and TiCoSb, whose gaps reach 2.2 eV, it fell short of all 14 measured coefficients, typically by a third."}, "notes": ["BoltzTraP2 interpolated the bands from 378 k-points that symmetry leaves distinct, and misses further points near the edges by about 1 meV.", "Each mass is that of one parabolic band with as many holes and the same conductivity or Seebeck coefficient.", "The values without an axis are for grains of all orientations side by side. In so low a symmetry the axes are the conductivity's principal ones, which are found anew at each doping and temperature.", "While one sign of carrier conducts, the coefficient depends on how the relaxation time changes with energy, and not on its length. The second set of values has scattering in proportion to the density of states, which in doped crystals missed measurements by more, nearly always falling short, and sometimes had the wrong sign.", "Doping only moves the Fermi level in the static crystal's bands, which is crude at 10²¹ per cm³. Phonon drag and polarons are left out, and whether the crystal can be so doped or so heated isn't calculated.", "The remaining notes are on the crystal's structure and ground state.", "r²SCAN puts Cu's and Ag's filled d levels too high, so such a compound's gap is typically 0.6 to 1.1 eV too narrow, and can close."], "caution": "Some of these results are doubtful; see the notes after them.", "values": {"net_doping_per_cm3": [1e+18, 1e+19, 1e+20, 1e+21], "seebeck_coefficient_microvolt_per_K": {"300 K": [437, 246, 100, 62], "600 K": [566, 371, 200, 110], "900 K": [666, 469, 284, 147]}, "seebeck_coefficient_with_scattering_by_density_of_states_microvolt_per_K": {"300 K": [368, 178, 38, -22], "600 K": [468, 272, 96, -12], "900 K": [544, 346, 158, 16]}, "seebeck_coefficient_by_axis_microvolt_per_K": {"best conducting": {"300 K": [435, 244, 97, 43], "600 K": [554, 358, 184, 82], "900 K": [641, 444, 258, 118]}, "second": {"300 K": [442, 251, 106, 74], "600 K": [579, 384, 214, 123], "900 K": [683, 486, 301, 158]}, "third": {"300 K": [436, 246, 113, 107], "600 K": [615, 421, 263, 171], "900 K": [747, 550, 364, 206]}}, "conductivity_over_relaxation_time_1e18_per_ohm_m_s": {"300 K": [0.058, 0.57, 4.8, 28], "600 K": [0.045, 0.45, 4.0, 25], "900 K": [0.033, 0.32, 3.0, 22]}, "conductivity_over_relaxation_time_by_axis_1e18_per_ohm_m_s": {"best conducting": {"300 K": [0.11, 1.1, 9.4, 44], "600 K": [0.086, 0.85, 7.4, 38], "900 K": [0.057, 0.56, 5.2, 32]}, "second": {"300 K": [0.046, 0.46, 4.1, 28], "600 K": [0.038, 0.38, 3.5, 26], "900 K": [0.03, 0.3, 2.8, 22]}, "third": {"300 K": [0.012, 0.12, 1.0, 12], "600 K": [0.011, 0.11, 1.1, 12], "900 K": [0.011, 0.11, 1.1, 11]}}, "undoped_seebeck_coefficient_microvolt_per_K": {"900 K": -274}, "undoped_seebeck_coefficient_with_scattering_by_density_of_states_microvolt_per_K": {"900 K": -504}, "undoped_seebeck_coefficient_by_axis_microvolt_per_K": {"best conducting": {"900 K": 48}, "second": {"900 K": -380}, "third": {"900 K": -681}}, "undoped_conductivity_over_relaxation_time_1e18_per_ohm_m_s": {"900 K": 0.0002}, "undoped_conductivity_over_relaxation_time_by_axis_1e18_per_ohm_m_s": {"best conducting": {"900 K": 0.00024}, "second": {"900 K": 0.00021}, "third": {"900 K": 0.00014}}, "undoped_carriers_of_each_sign_per_cm3": {"900 K": 2200000000000000.0}, "fermi_level_below_the_valence_band_top_eV": {"300 K": [-0.07, 0.0, 0.1, 0.28], "600 K": [-0.2, -0.08, 0.06, 0.25], "900 K": [-0.38, -0.2, -0.02, 0.21]}, "conductivity_mass_in_electron_masses": {"300 K": [0.49, 0.5, 0.58, 1.0], "600 K": [0.62, 0.63, 0.71, 1.1], "900 K": [0.86, 0.87, 0.93, 1.3]}, "seebeck_mass_in_electron_masses": {"300 K": [0.64, 0.66, 0.78, 2.1], "600 K": [0.88, 0.89, 1.0, 2.0], "900 K": [1.3, 1.3, 1.4, 2.0]}, "highest_power_factor_over_relaxation_time_1e10_W_per_m_K2_s": {"300 K": 11, "600 K": 31, "900 K": 47}, "doping_at_that_power_factor_per_cm3": {"300 K": 1e+21, "600 K": 1e+21, "900 K": 1e+21}, "seebeck_coefficient_at_that_power_factor_microvolt_per_K": {"300 K": 62, "600 K": 110, "900 K": 147}, "with_a_coefficient_of_at_least_100_microvolt_per_K": {"highest_power_factor_over_relaxation_time_1e10_W_per_m_K2_s": {"300 K": 4.9}, "doping_at_that_power_factor_per_cm3": {"300 K": 1e+20}, "seebeck_coefficient_at_that_power_factor_microvolt_per_K": {"300 K": 100}}, "gap_of_these_bands_eV": 1.65}, "structure": {"cell": {"a": 10.737, "b": 5.263, "c": 5.166, "beta": 117.81}, "sites": [["Cu", "4c", 0.1166, 0, 0.8531], ["B", "4c", 0.1214, 0.4779, 0.3818], ["Se", "2a", 0, 0.6847, 0], ["Se", "4c", 0.2494, 0.233, 0.2929], ["S", "2b", 0, 0.29, 0.5]], "relaxed_in": "r²SCAN", "starting_structure": "a calculated one from the Open Quantum Materials Database"}, "ground_state": {"method": "r²SCAN", "program": "dft", "energy_above_hull_meV_per_atom": 43, "magnetic_order": "none"}, "notes_on_the_results": {"notes": ["The bands have a gap of 1.65 eV, against a gap of 1.66 eV without spin–orbit coupling.", "Within 0.3 eV of their top, the valence bands have maxima at Γ (one valley) and at a point near k = (0.01, 0.63, 0) (2 valleys, 0.29 eV lower). Here k is in the reciprocal axes of the conventional cell. Valleys with a barrier of under 15 meV between them count as one.", "The undoped values hang on the gap, and the coefficient above all on the assumption that electrons and holes have the same relaxation time. At 900 K they hold only for a perfect crystal, since a real one's defects can outnumber so few carriers. At 900 K the coefficient can be tens of μV/K off, since the sums count no state over 18 kT from the Fermi level. At 300 and 600 K the gap is too wide for the sums to give them.", "The highest power factor is sought among the dopings of 10¹⁷ to 10²¹ per cm³ that give the coefficient the carriers' own sign, and leave the Fermi level within 0.5 eV of the gap. At 300, 600 and 900 K it is still rising at one of those limits. At 300 K its coefficient is under 100 μV/K in size, so the carriers' own conduction of heat would leave a poor thermoelectric."]}, "run_times": {"this_property": ["r²SCAN+SOC single point with band energies, 3 runs (8 atoms, 72 k-points): from 19 s (bands at 85 k-points) to 26 s (bands at 183 k-points) on 16 vCPUs (AMD EPYC), summing to 69 s.", "r²SCAN+SOC single point with band energies (8 atoms, 72 k-points, bands at 5 k-points): 25 s on 4 vCPUs (AMD EPYC).", "BoltzTraP2, band interpolation and Boltzmann transport (8 atoms, 16 bands, 378 irreducible k-points): 41 s on 4 vCPUs (Intel Xeon).", "BoltzTraP2, band interpolation and search for valleys (8 atoms, 16 bands, 378 irreducible k-points): 28 s on 4 vCPUs (Intel Xeon).", "Together these used 25 vCPU-minutes."]}}